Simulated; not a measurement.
{"formula": "TlHgCrF6", "space_group": "P312", "property": "effective masses", "method": {"name": "r²SCAN+U without spin–orbit coupling or phonons, as the bare bands' conductivity masses, averaged over each edge's carriers at 300 K", "program": "The DFT code and BoltzTraP2 26.3.1"}, "notes": ["A carrier's mass is the harmonic mean over directions.", "The distance to the next band is the least at one k-point, among the states within 0.1 eV of the edge.", "The masses are averaged over magnetic domains.", "Spin–orbit coupling on its heavy atoms can change the masses markedly.", "The moments are held in their order, which a real crystal may have lost at 300 K. Another order, even of nearly the same energy, can halve or double a heavy mass.", "These masses can depend strongly on the U, and with the same U two codes differed by a quarter in one of our tests. Real carriers in such a crystal may hop as small polarons, which are left out.", "The remaining notes are on the crystal's structure and ground state.", "In our tests on five chlorides and bromides, the gap in r²SCAN with a U was up to 1.5 eV too narrow. We have tested no fluoride, whose gap may be several eV too narrow.", "r²SCAN+U can choose the wrong magnetic order, or give one to a crystal that really has none."], "caution": "Some of these results are doubtful; see the notes after them.", "structure": {"cell": {"a": 5.76, "c": 5.63}, "sites": [["Tl", "1a", 0, 0, 0], ["Hg", "1d", "1/3", "2/3", 0.5], ["Cr", "1f", "2/3", "1/3", 0.5], ["F", "6l", 0.3986, 0.0509, 0.3087]], "relaxed_in": "r²SCAN+U (U = 1 eV on Cr)", "starting_structure": "a calculated one from the Alexandria database"}, "values": {"electron_mass_mₑ": 1.1, "electron_masses_by_direction_mₑ": {"in the ab plane": 0.99, "along c": 1.3}, "electron_density_of_states_mass_mₑ": 1.0, "effective_density_of_conduction_states_at_300_K_per_cm3": 2.6e+19, "distance_to_the_next_conduction_band_of_its_spin_eV": 0.28, "hole_mass_mₑ": 9.7, "hole_masses_by_direction_mₑ": {"in the ab plane": 11, "along c": 8.1}, "hole_density_of_states_mass_mₑ": 10, "effective_density_of_valence_states_at_300_K_per_cm3": 7.9e+20, "distance_to_the_next_valence_band_of_its_spin_eV": 0.05}, "ground_state": {"method": "r²SCAN+U", "program": "dft", "energy_above_hull_meV_per_atom": 35, "magnetic_order": "antiferromagnetic"}, "notes_on_the_results": {"notes": ["The magnetic cell is twice as large as the crystal's primitive cell. That folds the bands, so the next band can be the same one, brought from another wavevector."], "on_the_method": {"known_error": "We have no test on magnets or on bands as narrow as its holes', whose masses depend strongly on the functional and the U, and whose real carriers often hop as small polarons."}}, "run_times": {"this_property": ["r²SCAN+U single point with band energies, 6 runs (18 atoms, 192 k-points, spin-polarised): from 32 s (bands at 1 k-point) to 3.2 min (bands at 320 k-points) on 16 vCPUs (Intel Xeon), summing to 9.7 min.", "BoltzTraP2, band interpolation and Boltzmann transport (18 atoms, 10 bands, 389 irreducible k-points): 6 s on 4 vCPUs (Intel Xeon).", "Together these used 2.6 vCPU-hours."]}}